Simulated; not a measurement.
{"formula": "SrTiPt", "space_group": "P4/nmm", "property": "electric field gradients and quadrupole couplings", "method": {"name": "r²SCAN", "program": "dft", "known_error": "These runs use's own PAW data, which differ from the ground state's."}, "notes": ["The gradients are for atoms at rest. Vzz is the tensor's principal value of largest size. A coupling is the size of eQVzz/h, for the isotope's tabulated quadrupole moment Q (Stone, IAEA, INDC(NDS)-0833, 2021).", "Spin–orbit coupling is left out, which can move the gradients at and beside Pt. In our tests it moved some heavy elements' by next to nothing, and Bi's in Bi₂Se₃ by over half.", "We haven't compared a gradient at Pt with measurement, so the known error doesn't cover it."], "caution": "Some of these results are doubtful; see the notes after them.", "structure": {"origin_choice": 2, "cell": {"a": 4.494, "c": 7.407}, "sites": [["Sr", "2c", 0.25, 0.25, 0.3505], ["Ti", "2a", 0.75, 0.25, 0], ["Pt", "2c", 0.25, 0.25, 0.833]], "relaxed_in": "r²SCAN", "starting_structure": "a calculated one from the Alexandria database"}, "values": {"sites": {"Sr": {"Vzz_1e21_V_per_m2": -0.74, "asymmetry": 0.0, "isotope": "87Sr", "quadrupole_coupling_size_MHz": 5.46, "highest_NQR_line_MHz": 0.91}, "Ti": {"Vzz_1e21_V_per_m2": 2.7, "asymmetry": 0.0, "isotope": "49Ti", "quadrupole_coupling_size_MHz": 16.1, "highest_NQR_line_MHz": 3.45}, "Pt": {"Vzz_1e21_V_per_m2": -18.7, "asymmetry": 0.0, "Vzz_axis": "along c"}}}, "ground_state": {"method": "r²SCAN", "program": "dft", "energy_above_hull_meV_per_atom": 41, "magnetic_order": "none"}, "notes_on_the_results": {"notes": ["By Löwdin's projections in the DFT code, Pt's d orbitals hold 8.92 electrons, and dxy + dx²−y² − (dxz + dyz)/2 − dz² is −0.09, with z along the axis of Vzz. These counts move charge from anions to cations, so they compare only between sites with like neighbours, and to about 0.03 electron. A positive imbalance makes Vzz more positive, but uneven p orbitals, which aren't counted, often outweigh it.", "The gradient at Pt is what is left of large parts that cancel.", "At Sr and Ti, a coarser mesh of k-points may change the gradient by up to a quarter, or by 0.04 × 10²¹ V/m² where it is small."]}, "run_times": {"this_property": ["r²SCAN single point with electric field gradients (6 atoms, 2,592 k-points): 66 s on 4 vCPUs (Intel Xeon).", "r²SCAN single point with electric field gradients on a coarser k-mesh as a check (6 atoms, 1,176 k-points): 10 s on 4 vCPUs (Intel Xeon).", "r²SCAN single point (6 atoms, 576 k-points): 16 s on 4 vCPUs (AMD EPYC).", "Together these used 6.1 vCPU-minutes."]}}